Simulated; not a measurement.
{"formula": "BiSbTe3", "space_group": "P2/m", "property": "orbital make-up of the electronic states", "method": {"name": "r²SCAN+rVV10, with Löwdin's projections of the states", "program": "our DFT code", "known_error": "In our tests on 61 crystals, our DFT code and VASP agreed within 0.05 eV on a centre and 1 point on a share nine times in ten, but another choice of orbitals often changes a share by 10 to 60% of itself, and typically moves a centre by 0.1 eV, or by 0.3 for an early metal's d and 0.7 for a metal's p."}, "notes": ["Our DFT code projects the states on free atoms' orbitals, made orthogonal by Löwdin's method, and our own script averages over energy, so counts and shares are approximate.", "A shell's centre is the mean energy of the middle 80% of its filled states, over all its element's atoms, and its marks are the means around their 10% and 90% points. Its count includes its share of the bonds, so a formally empty shell has one too.", "Energies are from the valence-band top, and states are counted down to −17 eV. A shell may have gaps between its marks, so its centre is a mean and needn't be a level. Weight in a distant band can pull a mark far out, and the centre too.", "The shares of the highest filled and the lowest empty state are means over any states that are degenerate with them. Those within 0.3 eV can differ, since a flatter band nearby can outweigh that state.", "The rest of the states lies in shells that aren't named, such as most elements' outer s, or in no orbital, as between the atoms.", "These states are calculated without spin–orbit coupling, which would split Bi 6p, Sb 5p and Te 5p, and could mix or swap the make-up of the band edges.", "The remaining notes are on the crystal's structure and ground state.", "The ground state's two gaps alone don't show whether spin–orbit coupling has inverted the bands.", "Without spin–orbit coupling, the gap in r²SCAN+rVV10 of a compound of Pb, Bi or Po can be far wider than the real one, as it is in PbTe and Bi₂Te₃.", "With spin–orbit coupling a gap in r²SCAN+rVV10 is usually too narrow, unless the bands are inverted, so it needn't be nearer the real one than the gap without."], "structure": {"cell": {"a": 7.521, "b": 4.338, "c": 10.715, "beta": 103.49}, "sites": [["Bi", "2m", 0.3964, 0, 0.1946], ["Sb", "2n", 0.1015, 0.5, 0.8087], ["Te", "1a", 0, 0, 0], ["Te", "1e", 0.5, 0.5, 0], ["Te", "2m", 0.207, 0, 0.6467], ["Te", "2n", 0.2762, 0.5, 0.3593]], "relaxed_in": "r²SCAN+rVV10", "starting_structure": "an ordered model of a disordered alloy, made by putting other elements into a structure from the Materials Project or the Crystallography Open Database and relaxing it with the learned potential PET-OMat"}, "values": {"filled_shells": {"Bi 6s": {"electrons_per_atom": 2.0, "centre_eV": -11.1, "lower_mark_eV": -13.2, "upper_mark_eV": -4.9}, "Bi 6p": {"electrons_per_atom": 2.6, "centre_eV": null, "lower_mark_eV": null, "upper_mark_eV": -2.0}, "Sb 5s": {"electrons_per_atom": 1.9, "centre_eV": -9.01, "lower_mark_eV": -12.3, "upper_mark_eV": -2.2}, "Sb 5p": {"electrons_per_atom": 2.7, "centre_eV": null, "lower_mark_eV": null, "upper_mark_eV": -2.0}, "Te 5s": {"electrons_per_atom": 1.9, "centre_eV": -11.11, "lower_mark_eV": -12.7, "upper_mark_eV": -7.3}, "Te 5p": {"electrons_per_atom": 4.3, "centre_eV": -2.6, "lower_mark_eV": -5.5, "upper_mark_eV": -0.9}}, "shares_within_0.3_eV_of_the_valence_band_top_percent": {"Te 5p": 75, "Sb 5s": 9, "Sb 5p": 5, "Bi 6p": 4, "Bi 6s": 3, "Te 5s": 2, "the rest": 2}, "shares_within_0.3_eV_of_the_conduction_band_bottom_percent": {"Sb 5p": 39, "Bi 6p": 24, "Te 5p": 23, "Te 5s": 9, "Sb 5s": 1, "the rest": 4}, "shares_of_the_highest_filled_state_percent": {"Te 5p": 79, "Sb 5s": 12, "Bi 6s": 4, "the rest": 4}, "shares_of_the_lowest_empty_state_percent": {"Sb 5p": 36, "Bi 6p": 33, "Te 5s": 21, "Te 5p": 5, "Sb 5s": 1, "the rest": 4}}, "ground_state": {"method": "r²SCAN+rVV10", "program": "our DFT code", "energy_above_hull_meV_per_atom": 0, "magnetic_order": "none"}, "notes_on_the_results": {"notes": ["Part of Bi 6p lies far down, among the s bands, which pull its lower mark down to −9.4 eV, and can pull its centre too, which comes out at −3.87 eV, so neither is given as a value.", "Part of Sb 5p lies far down, among the s bands, which pull its lower mark down to −9.2 eV, and can pull its centre too, which comes out at −3.93 eV, so neither is given as a value."]}, "run_times": {"this_property": ["Our DFT code, r²SCAN+rVV10 single point with density of states (10 atoms, 84 k-points, 624-point k-mesh for the density of states): 31 s on 16 vCPUs (AMD EPYC)."]}}